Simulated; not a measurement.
{"formula": "MgPdRh2O6", "space_group": "Cmmm", "property": "plasma frequency and Fermi velocity", "method": {"name": "r²SCAN", "program": "The DFT code and BoltzTraP2 26.3.1", "known_error": "In our tests on 28 metals, its plasma frequencies missed the measured ones by 13% in the median and were mostly too high, most of all in the magnets Fe and FeSn, at 1.7 and 2.6 times the measured."}, "notes": ["BoltzTraP2 interpolated the bands from 784 irreducible k-points. The sums over the Fermi surface are at 300 K, without spin–orbit coupling. The plasma frequency is Drude's, unscreened. All electrons are taken to have one mean free path λ, which isn't calculated. Correlations that make electrons heavier are left out.", "These are the figures of the magnetic order that is given, and can change much with that order.", "The remaining notes are on the crystal's structure and ground state.", "Without a U, r²SCAN can turn an insulating oxide or halide with moments into a metal.", "r²SCAN can give a metal moments that are too large, or that the real one lacks, and can choose the wrong order."], "caution": "The crystal's structure or ground state is in some doubt; see the notes after the results.", "structure": {"cell": {"a": 7.107, "b": 9.916, "c": 3.11}, "sites": [["Mg", "2a", 0, 0, 0], ["Pd", "2b", 0.5, 0, 0], ["Rh", "4f", 0.25, 0.25, 0.5], ["O", "4j", 0, 0.1523, 0.5], ["O", "8p", 0.2018, 0.3683, 0]], "relaxed_in": "r²SCAN", "starting_structure": "a calculated one from the Open Quantum Materials Database"}, "values": {"plasma_frequency_eV": 1.72, "rms_fermi_velocity_1e5_m_per_s": 1.79, "resistivity_times_mean_free_path_1e-16_ohm_m2": 33.9, "lowest_plasma_frequency_eV": 1.14, "highest_plasma_frequency_eV": 2.31, "resistivity_times_mean_free_path_along_best_axis_1e-16_ohm_m2": 22.4, "resistivity_times_mean_free_path_along_worst_axis_1e-16_ohm_m2": 57.0, "spin_polarisation_of_current_percent": -14}, "ground_state": {"method": "r²SCAN", "program": "dft", "energy_above_hull_meV_per_atom": 60, "magnetic_order": "ferromagnetic"}, "notes_on_the_results": {"notes": ["The plasma frequency is 2.31 eV along c, 1.50 along a and 1.14 along b, with a root mean square of 1.72.", "The resistivity times λ is 22.4 × 10⁻¹⁶ Ω m² along c, 38.1 along a and 57.0 along b, with a harmonic mean of 33.9.", "The mean plasma frequency is 1.13 eV for the majority spin and 1.30 eV for the minority spin, which add in squares. In these sums the two spins have 0.05 and 0.34 states per eV and atom, with root-mean-square velocities of 3.42 and 1.44 × 10⁵ m/s. With one relaxation time, the current's spin polarisation is 14%, in favour of the minority spin.", "The remaining notes are on the crystal's structure and ground state.", "The ground state leaves out spin–orbit coupling, which is strong on Rh, and can change or remove the moments, and with them the order and any gap."]}, "run_times": {"this_property": ["r²SCAN single point with band energies, 5 runs (10 atoms, 832 k-points, spin-polarised): from 14 s (bands at 120 k-points) to 23 s (bands at 320 k-points) on 16 vCPUs (AMD EPYC), summing to 94 s.", "BoltzTraP2, band interpolation and Boltzmann transport, 3 runs (10 atoms, 9 bands): from 4 s (120 irreducible k-points) to 9 s (784 irreducible k-points) on 4 vCPUs (Intel Xeon), summing to 18 s.", "Together these used 26 vCPU-minutes."]}}